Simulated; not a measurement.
{"formula": "Cs3U2S7", "space_group": "C2/m", "property": "magnetic ground state among collinear orders", "method": {"name": "r²SCAN+rVV10", "program": "dft", "known_error": "On compounds of Ce, Yb and the actinides in our tests, it told rightly whether a magnet has a net moment or is an antiferromagnet in 29 of 41, and gave moments to 30 of 43 that have no magnetic order. Its competing phases and elements may have used any of our builds. Put on one zero, their energies agreed within 0.13 meV per atom in nine of ten, but about one magnetic run in fifty ended in another state."}, "notes": ["The moments are spins alone, and a site's is that within a sphere whose radius is about 0.4 of its atom's shortest bond.", "A label such as U1 counts that element's sites, in the structure's order.", "A partly filled 5f shell has several states in r²SCAN, and a calculation can end in one that is up to 0.1 eV per atom above the lowest, with another gap and another ranking of the magnetic orders. An order of the 5f electrons can distort a crystal far more here than it really does: in our tests it strained a cubic one by 3.5%.", "The moments on uranium are the spins alone, without the orbital moment, which opposes the spin and is usually as large or larger. The real moments on uranium, and their order, may be quite different, or they may vanish.", "r²SCAN puts the filled 5f levels of uranium too high and the empty ones too low, so the real gap may be much wider than r²SCAN's."], "caution": "Some of these results are doubtful; see the notes after them.", "values": {"magnetic_order": "ferromagnetic", "kind_of_order_is_decided_in_this_method": false, "net_moment_μB_per_formula_unit": 1.0, "magnetisation_T": 0.033, "site_moments_μB": {"U1": 1.15, "U2": -0.06, "S3": -0.03, "S2": -0.08}, "list_of_orders": [{"order": "spins opposed in half of the U1–U1 pairs at 7.38 Å, half at 7.40 Å and all at 8.29 Å", "energy_meV_per_magnetic_atom": -0.4}, {"order": "spins opposed in none of the U1–U1 pairs at 7.38 Å, none at 7.40 Å and all at 8.29 Å", "energy_meV_per_magnetic_atom": -0.2}, {"order": "spins opposed in half of the U1–U1 pairs at 7.38 Å, half at 7.40 Å and none at 8.29 Å", "energy_meV_per_magnetic_atom": -0.2}, {"order": "spins opposed in all of the U1–U1 pairs at 7.38 Å, none at 7.40 Å and all at 8.29 Å", "energy_meV_per_magnetic_atom": -0.1}, {"order": "parallel spins", "energy_meV_per_magnetic_atom": 0}]}, "structure": {"cell": {"a": 10.478, "b": 10.384, "c": 13.393, "beta": 101.26}, "sites": [["Cs", "4g", 0, 0.2499, 0], ["Cs", "8j", 0.0967, 0.2484, 0.3871], ["U", "4i", 0.2001, 0, 0.7995], ["U", "4i", 0.2997, 0, 0.1984], ["S", "4i", 0.0525, 0, 0.1956], ["S", "4i", 0.1549, 0, 0.6124], ["S", "4i", 0.2504, 0, 0.0021], ["S", "4i", 0.3472, 0, 0.3835], ["S", "4i", 0.455, 0, 0.8053], ["S", "8j", 0.2012, 0.2533, 0.8044]], "relaxed_in": "r²SCAN+rVV10", "starting_structure": "a calculated one from the Alexandria database"}, "ground_state": {"method": "r²SCAN+rVV10", "program": "dft", "energy_above_hull_meV_per_atom": null}, "notes_on_the_results": {"notes": ["By their coarse meshes of k-points, the list's energies can be several meV off.", "The crystal's structure is within 0.1 Å of space group Cmmm.", "The crystal's relaxation began in space group Cmmm with 12 atoms in the primitive cell, and didn't keep that symmetry.", "The magnetic order is undecided, since the lowest states are too close to rank with confidence. One of them has opposed spins and no net moment, and the values are for another. The spins lie 7.4 Å or more apart and hardly couple, so they would be paramagnetic at all but the lowest temperatures.", "No state is clearly lower than this one, of those found from 13 collinear starts. The list's distances and energies, per magnetic atom, are from rougher runs with fewer k-points, on the structure relaxed from parallel spins. With the full k-points, and relaxed only where that promised a gain, the best other state lies 0.4 meV per magnetic atom lower. That is so slight that parallel spins are shown by convention. The list leaves out further states, from 0.0 up. The atoms that count as magnetic here are half of the U.", "The f electrons can settle in several states here, and a plain start needn't reach the lowest. So after a first relaxation and search of the magnetic orders, the DFT code searched for it, on coarse settings and with no symmetry imposed. The r²SCAN+rVV10 structure and order were then found again, starting from that search's orbitals. A lower state may still exist, as in a larger cell. The starts and orders that this record tells of are the second search's. Each search of the orbitals was also tried with a negligible U, of 10⁻⁶ eV, which can change where it ends. The crystal isn't compared with competing phases, since their orbitals weren't searched in that way. The ground state wasn't run with spin–orbit coupling, since such a run can't be started from chosen orbitals here."]}}